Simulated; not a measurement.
{"formula": "InP", "space_group": "F-43m", "property": "a dopant's or impurity's charge states, levels and formation energy", "of": {"defect": "Al on In's site"}, "series": ["Guests on In's site in InP (F-43m)", "Al on In's site in different crystals"], "results": {"r²SCAN+rVV10": {"method": {"name": "r²SCAN+rVV10 supercell at one k-point, searched from several starting structures in PBEsol, corrected for its size, and set against HSE06's band edges, with the energies of the states that are stable or nearly so from a larger supercell of 128 atoms at four k-points", "program": "VASP 6.6.1 for the supercells and the alignment of the band edges, and our DFT code for the host's permittivities, gap in HSE06 and competing phases, with our own scripts for the search, the relaxations and the size correction", "known_error": "As it's run here, against 16 measured levels of s and p elements on a site (12 in Si or Ge), this method was 0.09 eV off on average, or 7% of the gap (34% at worst), where guessing mid-gap is 31% off. That passed our mark. It gave no value for 2 more. The tests of the method as it's run here weren't blind: the calculation, and our rules for which values count, were refined after results on those cases had been seen, though nothing was fitted to them. Formation energies were checked only for 8 interstitial 3d metals in Si, and were 0.43 eV (16%) from measured ones on average, and mostly too low.", "formation_energies": "They are VASP's, all raised by 0.01 eV, which is our DFT code's difference from it on single points at a charge of 0, each with its own elements. That is because VASP's PAW files here are lighter."}, "values": {"host_band_gap_in_HSE06_eV": 1.42, "stable_charges": [0], "transition_levels": [], "formation_energy_with_fermi_level_at_valence_band_top_eV": {"0": 0.1}, "formation_energy_with_fermi_level_in_mid_gap_eV": 0.1, "growth_for_these_energies": {"favours_the_defect": "most", "chemical_potentials_from_elements_at_0_K_eV": {"Al": -0.76, "In": 0.0}, "in_equilibrium_with": ["solid InAlP₂ from Alexandria"]}}, "bader_charges": {"method": "Bader's partition of r²SCAN+rVV10's density in our DFT code, on VASP's structures and spins, in units of e. They are usually much smaller than formal charges.", "by_the_cell's_charge": {"0": {"guest": 2.19, "atom_that_it_replaces": 0.97, "nearest_neighbours": [{"element": "P", "count": 4, "mean_charge": -1.27, "in_the_perfect_crystal": -0.97}]}}}, "second_code": {"method": "Our DFT code repeated the stable states in r²SCAN+rVV10 as single points on VASP's structures and spins, with its own PAW files and its own energies of the elements. It then searched each for a lower electronic state, with the spin free and the atoms held. The structures, the band edges, any change in a larger supercell and any hydrogen-like estimate are taken from the first calculation, so those aren't checked.", "formation_energy_from_the_elements_in_mid_gap": {"VASP_eV": -0.66, "dft_eV": -0.65, "difference_as_percent": 0.6}, "search_by_charge": {"0": "It found no state more than 0.05 eV lower."}}}, "HSE06": {"method": {"name": "HSE06 supercell at one k-point, with the atoms relaxed from where r²SCAN+rVV10 left them after a search in PBEsol, and corrected for its size, with r²SCAN+rVV10's changes of energy in a larger supercell of 128 atoms at four k-points", "program": "Our DFT code, after the semilocal runs in VASP 6.6.1, with our own scripts for the search, the relaxations and the size correction", "known_error": "As it's run here, against 18 measured levels of s and p elements on a site (13 in Si or Ge), this method was 0.08 eV off on average, or 9% of the gap (36% at worst), and mostly too high, where guessing mid-gap is 32% off. That passed our mark. The tests of the method as it's run here weren't blind: the calculation, and our rules for which values count, were refined after results on those cases had been seen, though nothing was fitted to them."}, "values": {"host_band_gap_eV": 1.42, "stable_charges": [0], "transition_levels": []}}, "DD-RSH-CAM": {"method": {"name": "DD-RSH-CAM supercell at one k-point, with the atoms relaxed from where r²SCAN+rVV10 left them after a search in PBEsol, and corrected for its size, with r²SCAN+rVV10's changes of energy in a larger supercell of 128 atoms at four k-points", "program": "Our DFT code, after the semilocal runs in VASP 6.6.1, with our own scripts for the search, the relaxations and the size correction", "known_error": "As it's run here, against 16 measured levels of s and p elements on a site (13 in Si or Ge), this method was 0.10 eV off on average, or 10% of the gap (42% at worst), and mostly too high, where guessing mid-gap is 31% off. That passed our mark. It gave no value for 2 more. The tests of the method as it's run here weren't blind: the calculation, and our rules for which values count, were refined after results on those cases had been seen, though nothing was fitted to them."}, "values": {"host_band_gap_eV": 1.45, "stable_charges": [0], "transition_levels": []}}}, "agreement": "The functionals r²SCAN+rVV10, HSE06 and DD-RSH-CAM agree that this defect stays neutral, with no donor or acceptor level. These results aren't independent: the hybrids start from r²SCAN+rVV10's structures and spins, or from each other's, and try no other charge, and r²SCAN+rVV10 takes HSE06's band edges.", "formation_energy_from_the_elements_in_mid_gap": {"about": "The guest comes from its element at 0 K, and any atom that it replaces returns to its own, so no compound limits their chemical potentials. The Fermi level is in the middle of HSE06's gap, and each method has its own lowest charge there. The elements have r²SCAN's structures and magnetic orders in each method, but for weak moments and moves worth under 0.05 eV, and any change that r²SCAN found in a larger supercell is added in each. Unless it's noted otherwise, the r²SCAN and rev-vdW-DF2 values are VASP's, shifted by our DFT code's difference from it on single points in r²SCAN. The HSE06 value comes from the same code and supercells as its levels, with no dispersion forces. The rev-vdW-DF2 value comes from single points in VASP on r²SCAN's structures and spins, at each charge within 0.5 eV of the lowest in r²SCAN. HSE06's and rev-vdW-DF2's formation energies haven't been checked against measurements.", "r²SCAN+rVV10": {"program": "VASP, shifted towards our DFT code", "charge": 0, "energy_eV": -0.65}, "HSE06": {"program": "our DFT code", "charge": 0, "energy_eV": -0.72, "by_charge_with_fermi_level_at_valence_band_top_eV": {"0": -0.72}}, "rev-vdW-DF2": {"program": "VASP, shifted towards our DFT code", "charge": 0, "energy_eV": -0.92}, "agreement": {"on_the_sign": "they agree", "spread_eV": 0.27, "spread_as_percent_of_the_mean_size": 35}}, "explaining_quantities": {"about": "These are for the first supercell, and the charges that came out stable, except those whose energy is only an estimate. Each functional relaxes from the last one's structure, and stops once it's predicted to gain under 8 meV more (16 in r²SCAN, after its first step), so distances may be a few hundredths of an Å off its own minimum, or still the last one's. One k-point can split bonds that should be equal, by as much as 6% for a soft centre in a narrow gap, and so a splitting of that size doesn't show a real distortion. A guest's move off its site may be false too. Orbitals are Kohn–Sham ones at the supercell's one k-point, which misses the band edges, and count from that functional's own valence-band top with no correction for the cell's charge, so they aren't transition levels. The nearest atoms needn't all be bonded.", "host_band_edges_on_r²SCAN+rVV10's_structure_with_the_mean_potentials_aligned": {"r²SCAN+rVV10": {"valence_band_top_eV": 0.0, "conduction_band_bottom_eV": 1.06}, "HSE06": {"valence_band_top_eV": -0.24, "conduction_band_bottom_eV": 1.18}}, "host_static_permittivity_in_r²SCAN_principal_values": [12.5, 12.5, 12.5], "r²SCAN+rVV10": {"moments_and_shares": "within VASP's atomic spheres", "nearest_atoms_of_the_replaced_atom_Å": {"P": [2.54, 2.55, 2.55, 2.55]}, "by_charge": {"0": {"no_atom_moved_in_this_functional": true, "nearest_atoms_Å": {"P": [2.39, 2.39, 2.39, 2.4]}, "guest_off_its_site_Å": 0.05, "largest_move_of_a_host_atom_Å": 0.18, "the_cell's_moment_μB": 0, "highest_filled_orbital": {"eV": -0.11, "percent_on_the_guest": 0}, "lowest_empty_orbital": {"eV": 2.11, "percent_on_the_guest": 2}}}}, "HSE06": {"moments_and_shares": "Hirshfeld's and Voronoi's, in our DFT code", "nearest_atoms_of_the_replaced_atom_Å": {"P": [2.54, 2.55, 2.55, 2.55]}, "by_charge": {"0": {"nearest_atoms_Å": {"P": [2.41, 2.41, 2.41, 2.41]}, "guest_off_its_site_Å": 0.02, "largest_move_of_a_host_atom_Å": 0.15, "the_cell's_moment_μB": 0, "highest_filled_orbital": {"eV": -0.16, "percent_on_the_guest": 1}, "lowest_empty_orbital": {"eV": 2.57, "percent_on_the_guest": 2}}}}, "DD-RSH-CAM": {"moments_and_shares": "Hirshfeld's and Voronoi's, in our DFT code", "nearest_atoms_of_the_replaced_atom_Å": {"P": [2.54, 2.55, 2.55, 2.55]}, "by_charge": {"0": {"nearest_atoms_Å": {"P": [2.4, 2.4, 2.4, 2.4]}, "guest_off_its_site_Å": 0.03, "largest_move_of_a_host_atom_Å": 0.16, "the_cell's_moment_μB": 0, "highest_filled_orbital": {"eV": -0.16, "percent_on_the_guest": 1}, "lowest_empty_orbital": {"eV": 2.65, "percent_on_the_guest": 3}}}}}, "structure": {"host": {"relaxed_in": "r²SCAN+rVV10", "relaxed_by": "our DFT code", "cell": {"a": 5.886}, "sites": [["In", "4a", 0, 0, 0], ["P", "4c", 0.25, 0.25, 0.25]], "starting_structure": "a measured one from the Crystallography Open Database"}, "defect_in_r²SCAN+rVV10": {"supercell_vectors_Å": [[-8.829, 0.0, 8.829], [0.0, 8.829, 8.829], [-8.829, 8.829, 0.0]], "the_16_nearest_atoms_from_the_guest_by_charge_Å": {"0": [["P", 1.39, -1.36, -1.4], ["P", -1.37, 1.42, -1.36], ["P", -1.4, -1.35, 1.39], ["P", 1.36, 1.42, 1.36], ["In", -0.01, -2.88, 2.93], ["In", 2.93, -2.88, -0.01], ["In", 0.0, -2.88, -2.93], ["In", -2.93, -2.88, 0.0], ["In", 2.91, 0.07, 2.91], ["In", -2.91, 0.07, -2.91], ["In", 2.92, 0.04, -2.92], ["In", -2.92, 0.04, 2.92], ["In", 0.0, 2.96, -2.91], ["In", -2.91, 2.96, 0.0], ["In", 2.91, 2.96, 0.0], ["In", 0.0, 2.96, 2.91]]}}}, "notes": {"on all the methods": ["Charges from +2 to −2 were calculated, in a supercell of 54 atoms whose images lie 12.5 Å apart. There, at one mean-value k-point, away from Γ, VASP relaxed 21 defect structures with PBEsol, and then, with r²SCAN+rVV10, the best at each charge that the defect held. A relaxation stops, often at its first step in the second functional, once it is predicted to gain under 4 meV more in the first or 8 meV in the second (16 after its first step), and that gain is counted. One that runs out of steps may have up to 50 meV left. The size correction (after Kumagai and Oba) uses a static permittivity of 12.5. Of the structures in PBEsol, 4 began from random distortions, at a charge of 0. Where PBEsol left other forms near the best there, the lowest few were relaxed in r²SCAN+rVV10 too. That stage found no clearly lower state that is counted.", "An electron that might trap itself beside it wasn't sought.", "Only the nearest neighbours are listed, so longer bonds may be left out.", "Every value leaves out spin–orbit coupling, which in r²SCAN+rVV10 narrows the host's gap by 0.03 eV (3%).", "The host was relaxed with its symmetry kept. On a coarser k-mesh that both codes took, VASP's gap with the supercell's PAW files differs from our DFT code's in HSE06 by −0.004 eV (−0.2%), and in DD-RSH-CAM by −0.016 eV (−1.1%).", "DD-RSH-CAM's share of exact exchange comes from the electronic permittivity in r²SCAN, and wasn't made self-consistent. Fitted to the screening in the random-phase approximation on r²SCAN's bands, its inverse range is 1.20 Å⁻¹.", "The search can still miss a lower structure. In 91 settled defects of a random sample, twelve further random starting structures at each charge that they held lowered the least energy at some Fermi level by over 0.1 eV in 11, in r²SCAN's first supercell. The median of those falls was 0.4 eV (17% of the gap), and the largest 1.9 eV. Counting unstable charges too, 27 of 424 states fell by over 0.1 eV. This record's values include no such further random structures.", "To scale any error here, 0.1 eV is 7.1% of this crystal's gap in HSE06. The tests and other runs of ours that the methods' notes cite mostly used earlier builds of the programs."], "on r²SCAN+rVV10": ["Aligned by the mean electrostatic potential, HSE06's valence-band top lies 0.24 eV below r²SCAN+rVV10's, and its conduction-band bottom 0.12 eV above r²SCAN+rVV10's, whose gap is 1.06 eV with the supercell's settings. Unless it is said below, a deep level stays put while those edges move, so its depth changes by that edge's shift.", "With r²SCAN+rVV10, VASP also relaxed the states that are stable or nearly so in a larger supercell, of 128 atoms whose images lie 16.6 Å apart, and corrected them likewise. That changed their energies by −0.03 eV at 0. In that cell they and the perfect crystal were last relaxed with four k-points in place of one, which by itself changed their energies by up to 0.01 eV. The results include those changes, while the structures are the first cell's. Any other charge takes the change of the nearest one that was repeated. Counting from the valence-band top, the first cell alone gave no level in the gap.", "The defect is neutral at every Fermi level, with no level in the gap.", "At a charge of 0, it has 4 P at 2.39 Å, where In had 4 P at 2.55 Å.", "With the Fermi level at the valence-band top, the formation energy is 1.71 eV at a charge of +2. By these runs that charge is never stable, and in a larger cell the defect may not keep it.", "The chemical potentials rest on energies at 0 K in r²SCAN+rVV10, by our DFT code, of the elements, the host and any competing phases, each relaxed within its symmetry and searched for lower magnetic states in small cells. Those phases were picked from lists of known and predicted crystals by earlier calculations and learned potentials' estimates, so one may have been missed. Unmeasured cells that seem to be only the host with a little of the guest weren't counted.", "The formation energy depends only on the difference between the two chemical potentials, and other pairs may give the same.", "The potentials depend on a compound of which our lists have no measured structure. If it isn't really so stable, the defect would usually cost less."], "on HSE06": ["Our DFT code then relaxed the perfect cell and two of the defect's structures in HSE06, on the same lattice but without dispersion forces. The perfect cell's atoms hardly moved. The valence-band top is the perfect cell's highest level, moved by HSE06's step from its k-point to the true top, and the gap of 1.4 eV is HSE06's by our DFT code.", "At each structure's end our DFT code searched for a lower electronic state, with the net spin free. The atoms were held in that search, so it can miss a state that is lower only once they have moved. For the states that count it found none more than 0.03 eV lower.", "With r²SCAN+rVV10, VASP also relaxed the states that are stable or nearly so in a larger supercell, of 128 atoms whose images lie 16.6 Å apart, and corrected them likewise. That changed their energies by −0.03 eV at 0. In that cell they and the perfect crystal were last relaxed with four k-points in place of one, which by itself changed their energies by up to 0.01 eV. HSE06 wasn't run in that cell, and its energies at those charges are given the same changes. Any other charge takes the change of the nearest one that was repeated.", "The defect is neutral at every Fermi level, with no level found in the gap. No positive state was found to be stable in the gap. No negative state was found to be stable in the gap.", "Counting from the valence-band top, the study from r²SCAN+rVV10's energies, in the same gap, has no level in the gap.", "At a charge of 0, it has 4 P at 2.41 Å, where In had 4 P at 2.55 Å.", "The defect's own relaxation in HSE06 gained 0.01 eV at +2 and 0.01 eV at 0."], "on DD-RSH-CAM": ["Our DFT code then relaxed the perfect cell and two of the defect's structures in DD-RSH-CAM, on the same lattice but without dispersion forces. The perfect cell's atoms hardly moved. The valence-band top is the perfect cell's highest level, moved by DD-RSH-CAM's step from its k-point to the true top, and the gap of 1.5 eV is DD-RSH-CAM's by our DFT code. DD-RSH-CAM's share of exact exchange falls from 100% at short range to 10% at long range, which is the inverse of the crystal's electronic permittivity, and is half way between at 0.4 Å.", "At each structure's end our DFT code searched for a lower electronic state, with the net spin free. The atoms were held in that search, so it can miss a state that is lower only once they have moved. For the states that count it found none more than 0.03 eV lower.", "With r²SCAN+rVV10, VASP also relaxed the states that are stable or nearly so in a larger supercell, of 128 atoms whose images lie 16.6 Å apart, and corrected them likewise. That changed their energies by −0.03 eV at 0. In that cell they and the perfect crystal were last relaxed with four k-points in place of one, which by itself changed their energies by up to 0.01 eV. DD-RSH-CAM wasn't run in that cell, and its energies at those charges are given the same changes. Any other charge takes the change of the nearest one that was repeated.", "The defect is neutral at every Fermi level, with no level found in the gap. No positive state was found to be stable in the gap. No negative state was found to be stable in the gap.", "Counting from the valence-band top, the study from r²SCAN+rVV10's energies, in HSE06's gap of 1.4 eV, has no level in the gap.", "At a charge of 0, it has 4 P at 2.40 Å, where In had 4 P at 2.55 Å.", "The defect's own relaxation in DD-RSH-CAM gained 0.00 eV at +2 and 0.01 eV at 0."]}, "run_times": ["HSE06 single point, with a search for lower states, in our DFT code (54 atoms): 12 s on one H200.", "HSE06 relaxation, with a search for lower states, in our DFT code, 3 runs (54 atoms): 12 to 22 s each on one H200.", "HSE06 band edges of the host in our DFT code (2 atoms): 5 s on 16 vCPUs (AMD EPYC).", "DD-RSH-CAM single point, with a search for lower states, in our DFT code (54 atoms): 19 s on one H200.", "DD-RSH-CAM relaxation, with a search for lower states, in our DFT code, 3 runs (54 atoms): 14 to 22 s each on one H200.", "DD-RSH-CAM band edges of the host in our DFT code (2 atoms): 6 s on 16 vCPUs (AMD EPYC).", "HSE06 single point of a reference in our DFT code, 2 runs (1 atoms): 11 to 15 s each on 8 vCPUs (AMD EPYC).", "r²SCAN+rVV10 single point, with a search for lower states, in our DFT code, 2 runs (54 atoms): 41 to 42 s each on 8 vCPUs (AMD EPYC).", "r²SCAN+rVV10 single point of a reference in our DFT code, 2 runs (1 atoms): 3 to 4 s each on 8 vCPUs (AMD EPYC)."]}